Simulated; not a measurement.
{"material": "amorphous Ge₀.₉Zr₀.₁O₂ on monolayer WSe₂", "family": "amorphous insulators on monolayer channels", "design": {"channel": "WSe2", "host": "Ge", "guest": "Zr", "share": 0.1, "nitrogen": 0}, "what": "one periodic stack of amorphous Ge₀.₉Zr₀.₁O₂ and monolayer WSe₂, with two interfaces", "formula": "W12Zr4Ge40H8O92Se24", "method": "A stack is periodic, with one perfect trigonal prismatic sheet of 12 formula units between the two faces of a film of the insulator. The film was melted and quenched alone by the learned potential PET-MAD, with every mass set to 25 u, and four hydrogens on each face, which extra anions balance (two H₂O in an oxide). Restraints kept it within 21 Å, the anions apart, and each hydrogen on an anion near its face. That potential, with D3's dispersion, laid the sheet on the film and set the stack's height. Then r²SCAN+rVV10 relaxed its atoms for up to about eight steps at Γ, and r²SCAN at one other k-point lined up the sheet and the film's middle by the potentials at their atoms. The insulator's edges are medians over 6 cells of the glass alone, which PET-MAD quenched and r²SCAN relaxed. They are from PBE0 with 1/ε∞ of exact exchange, in one snapshot of PET-MAD's zero-point and 300 K vibrations. The sheet is cut from the 2H crystal, as r²SCAN+rVV10 relaxes that. Its edges are the free sheet's in HSE06, each moved as spin–orbit coupling moves r²SCAN's. The code is our DFT code, but for the crystal, the spin–orbit shifts and the glass's ε∞, which are VASP's.", "check_against_measurements": {"summary": "This method failed its check, against 20 barriers for holes by photoemission on MoS₂ and WS₂ of one or more layers. A change of insulator was 1.31 eV off (root mean square), where 0.5 was allowed and predicting no change gives 1.28. The values were 1.0 eV off, and the worst, one each of TiO₂ and ZnO, 2.5 eV. Three changes of channel on silica were 0.95 eV off, against 0.57. Six conduction edges by internal photoemission were from 0.4 eV too low to 1.4 eV too high. These figures are from before hydrogen was tethered to the anions in the melt. The channel's gap, which the barrier for electrons subtracts, is unchecked, as are the density, the permittivity and the bonds.", "properties": {}}, "caveats": ["The barriers rest on the dipoles of the film's faces, which the potential and the assumed amount of hydrogen set, and the standard errors leave that out. The potential feels no long-range field, and nothing keeps a film unpolarised. So a stack's barriers are for the film's middle, between faces whose own can differ by 2 eV. An insulator that is grown on a sheet may meet it quite differently, and its screening of the sheet's gap isn't included.", "A stack has a gap if r²SCAN gives it over 0.3 eV at its one k-point. The others are averaged in, and the mean is unsound if they are the majority.", "By our own rule, a cell is partly crystallised if its cations' strongest Bragg peak is over half a perfect crystal's. Glassy ones have 0.15 to 0.4 of it, and some lie between.", "The hybrid's gaps of these glasses can miss those of real films by about 2 eV either way. Silica's is 9.9 eV against a measured 8.9 (Afanas'ev and Stesmans, 2000).", "The quick quench leaves defects in some films, such as molecules of water, or silicon with under four anions."], "this_stack": {"electron_barrier_ev": 0.101, "hole_barrier_ev": 4.661, "r2scan_gap_at_one_k_point_ev": 1.672}, "mean_of_all_stacks": {"electron_barrier_ev": 0.016, "hole_barrier_ev": 4.746, "percent_with_a_gap": 100.0}, "partly_crystallised": false, "strongest_bragg_peak_of_the_cations": 0.215, "closest_pair_across_without_hydrogen": {"atoms": "Se–O", "angstrom": 3.04}, "hydrogens_on_no_anion": 0, "quench_ps": 14.7, "structure_from_learned_potential": {"lattice_angstrom": [[11.424, 0.0, 0.0], [-5.712, 9.894, 0.0], [0.0, 0.0, 29.835]], "sites_fractional": [["W", 0.1861, 0.6636, 0.0482], ["Se", 0.8537, 0.3311, 0.9925], ["Se", 0.8527, 0.3301, 0.104], ["W", 0.3546, 0.998, 0.0475], ["Se", 0.0198, 0.6637, 0.9924], ["Se", 0.02, 0.6645, 0.104], ["W", 0.1869, 0.1647, 0.0481], ["Se", 0.8532, 0.8301, 0.993], ["Se", 0.8529, 0.8306, 0.1036], ["W", 0.3516, 0.4967, 0.0491], ["Se", 0.02, 0.1642, 0.9924], ["Se", 0.0202, 0.164, 0.1037], ["W", 0.5196, 0.8305, 0.0484], ["Se", 0.1865, 0.497, 0.9927], ["Se", 0.1851, 0.4974, 0.1045], ["W", 0.5204, 0.3311, 0.0483], ["Se", 0.1865, 0.9974, 0.9923], ["Se", 0.1887, 0.9979, 0.1029], ["W", 0.6852, 0.6633, 0.0485], ["Se", 0.3536, 0.3319, 0.9928], ["Se", 0.3531, 0.3299, 0.1043], ["W", 0.8534, 0.9977, 0.0482], ["Se", 0.5169, 0.6621, 0.9938], ["Se", 0.5195, 0.6644, 0.1046], ["W", 0.6867, 0.1639, 0.0481], ["Se", 0.3533, 0.8298, 0.9923], ["Se", 0.3533, 0.8315, 0.1035], ["W", 0.8533, 0.4974, 0.0484], ["Se", 0.5212, 0.1655, 0.9921], ["Se", 0.52, 0.1638, 0.1037], ["W", 0.0204, 0.8305, 0.0481], ["Se", 0.6872, 0.4983, 0.9928], ["Se", 0.6863, 0.4974, 0.1042], ["W", 0.0199, 0.3309, 0.0483], ["Se", 0.6864, 0.9964, 0.9924], ["Se", 0.6872, 0.9975, 0.1037], ["O", 0.3053, 0.8049, 0.7341], ["O", 0.3281, 0.337, 0.655], ["O", 0.4983, 0.7264, 0.2414], ["O", 0.4529, 0.684, 0.5895], ["O", 0.5815, 0.1679, 0.3452], ["O", 0.3515, 0.4433, 0.7434], ["O", 0.4644, 0.8591, 0.8158], ["O", 0.2986, 0.6574, 0.2928], ["Ge", 0.0677, 0.295, 0.8318], ["O", 0.552, 0.5936, 0.669], ["Ge", 0.9042, 0.5934, 0.8112], ["O", 0.6303, 0.6628, 0.5287], ["Ge", 0.8273, 0.5216, 0.3466], ["Ge", 0.3947, 0.7987, 0.2573], ["O", 0.6427, 0.4529, 0.48], ["O", 0.8975, 0.4781, 0.772], ["O", 0.6123, 0.0468, 0.206], ["Ge", 0.9122, 0.9709, 0.8369], ["O", 0.3076, 0.4309, 0.2485], ["Ge", 0.5015, 0.9909, 0.3436], ["O", 0.7293, 0.9647, 0.2834], ["O", 0.3553, 0.1859, 0.4994], ["Ge", 0.0789, 0.785, 0.4638], ["O", 0.1168, 0.3909, 0.6217], ["O", 0.9224, 0.5175, 0.5729], ["Ge", 0.7721, 0.9988, 0.3402], ["Ge", 0.9464, 0.8487, 0.7515], ["O", 0.0654, 0.6712, 0.8363], ["Ge", 0.9829, 0.0233, 0.2329], ["O", 0.4162, 0.7183, 0.4988], ["O", 0.1245, 0.1524, 0.26], ["O", 0.7799, 0.5389, 0.8516], ["Ge", 0.5542, 0.2718, 0.3083], ["O", 0.4746, 0.9512, 0.2864], ["O", 0.4508, 0.3191, 0.8058], ["Ge", 0.0128, 0.6703, 0.6007], ["O", 0.5162, 0.2135, 0.2524], ["O", 0.9189, 0.878, 0.266], ["O", 0.1228, 0.953, 0.3307], ["O", 0.3713, 0.0984, 0.5824], ["O", 0.3032, 0.8158, 0.2134], ["Ge", 0.382, 0.3956, 0.3491], ["Ge", 0.3654, 0.7371, 0.7722], ["O", 0.0957, 0.4681, 0.713], ["O", 0.0804, 0.7998, 0.4052], ["O", 0.6473, 0.9205, 0.5349], ["O", 0.5059, 0.382, 0.5637], ["O", 0.3377, 0.1058, 0.7398], ["O", 0.9731, 0.1353, 0.8582], ["O", 0.5174, 0.7498, 0.751], ["Ge", 0.9463, 0.855, 0.3224], ["Ge", 0.9029, 0.3027, 0.3102], ["O", 0.054, 0.1242, 0.6519], ["O", 0.1139, 0.9438, 0.4852], ["Ge", 0.1671, 0.3118, 0.2796], ["O", 0.2097, 0.2296, 0.5732], ["O", 0.8791, 0.0839, 0.2114], ["O", 0.1659, 0.2243, 0.4541], ["O", 0.7287, 0.8654, 0.8229], ["O", 0.6066, 0.2155, 0.7746], ["O", 0.2431, 0.5897, 0.7985], ["O", 0.6866, 0.4367, 0.3114], ["O", 0.5405, 0.3714, 0.7144], ["Ge", 0.481, 0.6855, 0.6469], ["O", 0.1403, 0.497, 0.5261], ["Ge", 0.4809, 0.2508, 0.7579], ["O", 0.9232, 0.7473, 0.6169], ["O", 0.2769, 0.086, 0.4096], ["O", 0.0376, 0.3472, 0.2733], ["O", 0.823, 0.9493, 0.6037], ["O", 0.9149, 0.6716, 0.4807], ["Ge", 0.258, 0.9421, 0.6039], ["O", 0.6516, 0.0784, 0.6075], ["O", 0.9016, 0.6869, 0.3277], ["Zr", 0.6997, 0.6634, 0.8536], ["O", 0.6459, 0.7108, 0.9108], ["O", 0.039, 0.9773, 0.185], ["O", 0.1635, 0.955, 0.6484], ["O", 0.5789, 0.8543, 0.663], ["O", 0.7157, 0.0406, 0.764], ["O", 0.8197, 0.2699, 0.7109], ["O", 0.0557, 0.4206, 0.8633], ["Ge", 0.805, 0.5078, 0.4603], ["O", 0.4077, 0.2703, 0.326], ["Ge", 0.5389, 0.7467, 0.5384], ["Zr", 0.9466, 0.9221, 0.6434], ["O", 0.48, 0.554, 0.3221], ["O", 0.8617, 0.4016, 0.4803], ["Ge", 0.2929, 0.3964, 0.4486], ["O", 0.0862, 0.8402, 0.7352], ["Ge", 0.1517, 0.5248, 0.6591], ["Ge", 0.7575, 0.0361, 0.575], ["Zr", 0.9457, 0.3874, 0.5362], ["Ge", 0.6726, 0.1483, 0.7366], ["O", 0.0922, 0.6343, 0.6457], ["Ge", 0.7462, 0.0818, 0.2424], ["Ge", 0.1586, 0.5913, 0.8484], ["O", 0.3423, 0.9078, 0.3681], ["O", 0.232, 0.5085, 0.4405], ["O", 0.2398, 0.346, 0.8319], ["Ge", 0.2088, 0.939, 0.3772], ["Ge", 0.5406, 0.9783, 0.6483], ["O", 0.5428, 0.067, 0.6968], ["Ge", 0.5495, 0.4902, 0.5168], ["O", 0.3882, 0.4503, 0.4977], ["Ge", 0.6151, 0.8843, 0.7888], ["O", 0.9879, 0.2794, 0.7809], ["O", 0.4077, 0.4147, 0.4062], ["O", 0.2759, 0.6806, 0.8905], ["O", 0.323, 0.6143, 0.6718], ["O", 0.7825, 0.5047, 0.4024], ["O", 0.8703, 0.193, 0.5527], ["O", 0.6166, 0.9482, 0.3676], ["O", 0.8843, 0.1739, 0.3473], ["O", 0.8507, 0.7031, 0.7857], ["Ge", 0.3889, 0.4335, 0.7999], ["Ge", 0.3558, 0.228, 0.5559], ["O", 0.893, 0.8425, 0.8712], ["Ge", 0.9546, 0.3805, 0.7453], ["Ge", 0.2458, 0.6143, 0.4864], ["Zr", 0.2629, 0.9353, 0.7074], ["Ge", 0.2206, 0.1054, 0.4622], ["O", 0.7705, 0.2292, 0.2703], ["Ge", 0.4417, 0.44, 0.6957], ["O", 0.1577, 0.8014, 0.5707], ["Ge", 0.1734, 0.2705, 0.627], ["O", 0.8516, 0.9074, 0.356], ["O", 0.8673, 0.8616, 0.7039], ["O", 0.5173, 0.5838, 0.8215], ["Ge", 0.4016, 0.5859, 0.277], ["O", 0.2109, 0.336, 0.3365], ["O", 0.1943, 0.7316, 0.4746], ["O", 0.5545, 0.4524, 0.8921], ["O", 0.928, 0.4475, 0.3372], ["O", 0.9949, 0.9913, 0.7858], ["O", 0.3629, 0.9089, 0.6408], ["H", 0.4241, 0.1917, 0.247], ["H", 0.0576, 0.9065, 0.193], ["H", 0.5726, 0.0982, 0.2187], ["H", 0.3661, 0.8763, 0.1912], ["H", 0.5324, 0.3836, 0.8693], ["H", 0.3571, 0.752, 0.8765], ["H", 0.4703, 0.4463, 0.9007], ["H", 0.7128, 0.8005, 0.9197]]}, "structure_after_r2scan": {"lattice_angstrom": [[11.424, 0.0, 0.0], [-5.712, 9.894, 0.0], [0.0, 0.0, 29.835]], "sites_fractional": [["W", 0.157, 0.5724, 0.0526], ["Se", 0.8235, 0.24, 0.9965], ["Se", 0.8245, 0.2398, 0.1087], ["W", 0.3241, 0.9068, 0.0526], ["Se", 0.9909, 0.5727, 0.9965], ["Se", 0.9909, 0.5731, 0.1086], ["W", 0.1572, 0.0728, 0.0523], ["Se", 0.824, 0.7385, 0.9966], ["Se", 0.8245, 0.7403, 0.1086], ["W", 0.3234, 0.4061, 0.0531], ["Se", 0.9907, 0.0731, 0.9961], ["Se", 0.9903, 0.0734, 0.1076], ["W", 0.4913, 0.7392, 0.0529], ["Se", 0.1578, 0.4067, 0.9964], ["Se", 0.1562, 0.4055, 0.1088], ["W", 0.4912, 0.2403, 0.0527], ["Se", 0.1575, 0.906, 0.9963], ["Se", 0.157, 0.9063, 0.1084], ["W", 0.657, 0.5727, 0.0529], ["Se", 0.3245, 0.2405, 0.9967], ["Se", 0.3237, 0.239, 0.1086], ["W", 0.8242, 0.9063, 0.0523], ["Se", 0.4893, 0.5714, 0.9972], ["Se", 0.4905, 0.5725, 0.1091], ["W", 0.6574, 0.0737, 0.0529], ["Se", 0.3248, 0.7398, 0.9969], ["Se", 0.324, 0.7393, 0.1082], ["W", 0.8242, 0.4065, 0.0528], ["Se", 0.4908, 0.0735, 0.9967], ["Se", 0.4904, 0.0734, 0.1087], ["W", 0.991, 0.7395, 0.0525], ["Se", 0.658, 0.4069, 0.9968], ["Se", 0.6576, 0.4064, 0.1089], ["W", 0.9905, 0.24, 0.0522], ["Se", 0.657, 0.9074, 0.9971], ["Se", 0.6583, 0.9067, 0.1087], ["O", 0.2969, 0.8186, 0.7297], ["O", 0.3352, 0.3615, 0.6524], ["O", 0.5144, 0.7464, 0.2385], ["O", 0.4501, 0.6908, 0.5892], ["O", 0.5981, 0.1915, 0.3428], ["O", 0.3464, 0.4569, 0.742], ["O", 0.4528, 0.8702, 0.8112], ["O", 0.3297, 0.6907, 0.2948], ["Ge", 0.0583, 0.3085, 0.8279], ["O", 0.554, 0.6143, 0.6702], ["Ge", 0.8945, 0.6101, 0.8078], ["O", 0.6398, 0.6929, 0.5294], ["Ge", 0.8383, 0.5484, 0.347], ["Ge", 0.4166, 0.8246, 0.2551], ["O", 0.6578, 0.4844, 0.4819], ["O", 0.8843, 0.4857, 0.7712], ["O", 0.6448, 0.0703, 0.204], ["Ge", 0.901, 0.9831, 0.8343], ["O", 0.3218, 0.4514, 0.2532], ["Ge", 0.5215, 0.0144, 0.341], ["O", 0.7528, 0.9905, 0.2818], ["O", 0.3708, 0.2165, 0.4978], ["Ge", 0.0935, 0.814, 0.4629], ["O", 0.1224, 0.4153, 0.619], ["O", 0.9307, 0.5429, 0.5702], ["Ge", 0.7937, 0.0232, 0.3385], ["Ge", 0.9423, 0.867, 0.7475], ["O", 0.0581, 0.6877, 0.8307], ["Ge", 0.0188, 0.0615, 0.2359], ["O", 0.4238, 0.7444, 0.4992], ["O", 0.1163, 0.1754, 0.2781], ["O", 0.77, 0.5589, 0.8477], ["Ge", 0.5682, 0.2961, 0.3072], ["O", 0.4956, 0.9782, 0.2836], ["O", 0.4458, 0.3364, 0.8051], ["Ge", 0.0205, 0.6972, 0.5975], ["O", 0.5369, 0.2446, 0.2509], ["O", 0.9467, 0.9038, 0.2628], ["O", 0.1445, 0.9739, 0.3291], ["O", 0.3824, 0.1258, 0.5799], ["O", 0.3243, 0.8479, 0.2134], ["Ge", 0.4117, 0.431, 0.3505], ["Ge", 0.3553, 0.7481, 0.7677], ["O", 0.082, 0.4938, 0.7086], ["O", 0.0984, 0.8253, 0.4043], ["O", 0.6395, 0.9445, 0.5395], ["O", 0.5157, 0.4097, 0.5637], ["O", 0.3349, 0.1237, 0.7382], ["O", 0.9606, 0.1488, 0.8539], ["O", 0.5093, 0.7641, 0.7466], ["Ge", 0.968, 0.8802, 0.3197], ["Ge", 0.9174, 0.3293, 0.3129], ["O", 0.0599, 0.1509, 0.6498], ["O", 0.1299, 0.9742, 0.4834], ["Ge", 0.1826, 0.3461, 0.2875], ["O", 0.2175, 0.253, 0.5712], ["O", 0.9151, 0.1195, 0.2124], ["O", 0.186, 0.2533, 0.4499], ["O", 0.7179, 0.8767, 0.8206], ["O", 0.6001, 0.2291, 0.7744], ["O", 0.2319, 0.6012, 0.7935], ["O", 0.6998, 0.4618, 0.3115], ["O", 0.5391, 0.3874, 0.7136], ["Ge", 0.4816, 0.7032, 0.6469], ["O", 0.1486, 0.5181, 0.5239], ["Ge", 0.4769, 0.2681, 0.7577], ["O", 0.9299, 0.772, 0.6145], ["O", 0.2992, 0.1094, 0.4086], ["O", 0.0647, 0.3976, 0.281], ["O", 0.8324, 0.9749, 0.601], ["O", 0.9293, 0.7029, 0.4805], ["Ge", 0.2657, 0.9686, 0.6], ["O", 0.6689, 0.1126, 0.6112], ["O", 0.9198, 0.7105, 0.3251], ["Zr", 0.6861, 0.6797, 0.8558], ["O", 0.6241, 0.7241, 0.9107], ["O", 0.1258, 0.0631, 0.194], ["O", 0.1717, 0.9833, 0.6441], ["O", 0.5823, 0.8749, 0.6585], ["O", 0.708, 0.0533, 0.7631], ["O", 0.8106, 0.2825, 0.7089], ["O", 0.0422, 0.4339, 0.8574], ["Ge", 0.8174, 0.5402, 0.4597], ["O", 0.4256, 0.2977, 0.328], ["Ge", 0.5416, 0.7691, 0.5402], ["Zr", 0.955, 0.948, 0.6413], ["O", 0.5104, 0.5853, 0.3215], ["O", 0.8741, 0.432, 0.478], ["Ge", 0.312, 0.4264, 0.4469], ["O", 0.0852, 0.868, 0.7284], ["Ge", 0.1539, 0.5485, 0.6565], ["Ge", 0.7637, 0.0633, 0.5757], ["Zr", 0.9538, 0.4119, 0.5341], ["Ge", 0.6663, 0.1626, 0.7364], ["O", 0.1072, 0.6664, 0.6408], ["Ge", 0.7766, 0.1121, 0.2413], ["Ge", 0.1485, 0.6052, 0.8439], ["O", 0.3634, 0.9316, 0.3668], ["O", 0.2481, 0.5362, 0.4388], ["O", 0.2301, 0.3588, 0.8294], ["Ge", 0.2298, 0.9621, 0.3759], ["Ge", 0.5447, 0.001, 0.6468], ["O", 0.5357, 0.079, 0.6965], ["Ge", 0.5609, 0.5203, 0.5173], ["O", 0.3989, 0.4776, 0.4979], ["Ge", 0.6048, 0.8941, 0.7862], ["O", 0.9886, 0.2955, 0.775], ["O", 0.4383, 0.4527, 0.4079], ["O", 0.2633, 0.689, 0.8866], ["O", 0.3233, 0.6323, 0.6721], ["O", 0.7908, 0.5445, 0.4025], ["O", 0.8741, 0.2166, 0.5506], ["O", 0.6366, 0.9725, 0.3651], ["O", 0.9033, 0.1977, 0.3477], ["O", 0.8471, 0.717, 0.7781], ["Ge", 0.382, 0.4496, 0.7993], ["Ge", 0.3664, 0.2562, 0.5543], ["O", 0.8819, 0.8531, 0.8678], ["Ge", 0.9469, 0.3961, 0.7425], ["Ge", 0.2557, 0.6378, 0.485], ["Zr", 0.2652, 0.9572, 0.704], ["Ge", 0.2394, 0.134, 0.4595], ["O", 0.7937, 0.2554, 0.2706], ["Ge", 0.4424, 0.4588, 0.6956], ["O", 0.1625, 0.8295, 0.5666], ["Ge", 0.1806, 0.2959, 0.6248], ["O", 0.8736, 0.9315, 0.3539], ["O", 0.8659, 0.8862, 0.6999], ["O", 0.5075, 0.6025, 0.8199], ["Ge", 0.4244, 0.6126, 0.2774], ["O", 0.2406, 0.3809, 0.3431], ["O", 0.2045, 0.7556, 0.4746], ["O", 0.5507, 0.4703, 0.8923], ["O", 0.9289, 0.4625, 0.3443], ["O", 0.9853, 0.0044, 0.7834], ["O", 0.369, 0.9317, 0.6361], ["H", 0.4489, 0.2294, 0.2418], ["H", 0.1197, 0.9757, 0.1911], ["H", 0.5951, 0.1139, 0.2145], ["H", 0.3138, 0.794, 0.1868], ["H", 0.5277, 0.3943, 0.8725], ["H", 0.3466, 0.7626, 0.8745], ["H", 0.4688, 0.4582, 0.9062], ["H", 0.6794, 0.8037, 0.9283]]}, "definitions": "The barrier for holes is the channel's valence edge less the insulator's, and that for electrons is the insulator's conduction edge less the channel's. By our own rule, the glass's valence edge passes over one filled level for every 20 anions, which in oxides usually puts it 0.2 to 0.7 eV under the highest, and with nitrogen can put it further. Its conduction edge passes over up to as many empty levels that are spread over fewer than ten atoms.", "run_times": ["r²SCAN and HSE06 on the channel in our DFT code, 2 runs (3 to 12 atoms): 24 to 45 s each on 16 vCPUs (AMD EPYC, Intel Xeon).", "melt, quench and vibrations of the glass with PET-MAD, 6 runs (114 atoms): 2,086 to 2,244 s each on 4 vCPUs (AMD EPYC).", "r²SCAN relaxation of the glass in our DFT code, 6 runs (114 atoms): 181 to 609 s each on 16 vCPUs (AMD EPYC, Intel Xeon).", "levels of the glass in our DFT code, once with HSE06 and twice with dielectric-dependent PBE0, 6 runs (114 atoms): 412 to 1,887 s each on 16 vCPUs (AMD EPYC, Intel Xeon).", "melt and quench of the film with PET-MAD, 16 runs (144 atoms): 1,118 to 3,330 s each on 4 vCPUs (AMD EPYC, Intel Xeon).", "relaxation of the sheet on the film with PET-MAD and D3, 16 runs (180 atoms): 287 to 1,591 s each on 4 vCPUs (AMD EPYC, Intel Xeon).", "r²SCAN+rVV10 relaxation of the stack in our DFT code, 16 runs (180 atoms): 99 to 253 s each on 16 vCPUs (AMD EPYC, Intel Xeon)."]}